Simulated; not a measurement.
{"formula": "La12Fe6Bi", "space_group": "Im-3", "property": "magnetic ground state among collinear orders", "method": {"name": "r²SCAN", "program": "dft", "known_error": "On metals of V to Ni other than oxides and halides in our tests, it told rightly whether a magnet has a net moment or is an antiferromagnet in 82 of 96, made strong magnets' net moments 14% too large on average, and gave moments to 13 of 22 that have no magnetic order. Its competing phases and elements may have used any of our builds. Put on one zero, their energies agreed within 0.13 meV per atom in nine of ten, but about one magnetic run in fifty ended in another state."}, "notes": ["The moments are spins alone, and a site's is that within a sphere whose radius is about 0.4 of its atom's shortest bond.", "The values with spin–orbit coupling rest on a further run, with no atom moved and the spins started along c. All the others leave it out.", "Moments that are too large can reverse the polarisation's sign, as they do in iron.", "r²SCAN puts the magnetic metals Cr, Fe and Co too low in energy beside many of their compounds, so one that has been made can seem unstable, most of all where that element is among its competing phases.", "In our tests r²SCAN made most magnetic metals' net moments too large, a few by over half. A weak moment can be several times too large, and even a large one may not be real."], "caution": "Some of these results are doubtful; see the notes after them.", "structure": {"cell": {"a": 10.367}, "sites": [["La", "24g", 0, 0.1971, 0.305], ["Fe", "12e", 0.1081, 0, 0.5], ["Bi", "2a", 0, 0, 0]], "relaxed_in": "r²SCAN", "starting_structure": "a guess, made by putting other elements into a known structure and scaling its cell"}, "values": {"magnetic_order": "ferrimagnetic", "kind_of_order_is_decided_in_this_method": false, "net_moment_μB_per_formula_unit": 2.47, "magnetisation_T": 0.052, "site_moments_μB": {"La": [0.04, -0.09, -0.15], "Fe": [2.36, 2.3, -2.32]}, "spin_polarisation_at_fermi_level_percent": -12, "with_spin_orbit": {"sizes_of_spin_moments_μB": {"Fe": 2.32}, "net_spin_moment_μB_per_formula_unit": 2.4}, "without_it_on_the_same_k_points": {"sizes_of_spin_moments_μB": {"Fe": 2.33}, "net_spin_moment_μB_per_formula_unit": 2.39}, "list_of_orders": [{"order": "spins opposed in none of the Fe–Fe pairs at 2.19 Å and 1/3 at 4.24 Å", "energy_meV_per_magnetic_atom": -14.8}, {"order": "the ground state's order (spins opposed in none of the Fe–Fe pairs at 2.19 Å and 2/3 at 4.24 Å)", "energy_meV_per_magnetic_atom": -6.2}, {"order": "parallel spins", "energy_meV_per_magnetic_atom": 0}, {"order": "spins opposed in none of the Fe–Fe pairs at 2.19 Å and all at 4.24 Å", "energy_meV_per_magnetic_atom": 45}, {"order": "spins opposed in all of the Fe–Fe pairs at 2.19 Å and half at 4.24 Å", "energy_meV_per_magnetic_atom": 237}]}, "ground_state": {"method": "r²SCAN", "program": "dft", "energy_above_hull_meV_per_atom": 166}, "notes_on_the_results": {"notes": ["By their coarse meshes of k-points, the list's energies can be several meV off.", "The polarisation is averaged over about 0.1 eV, and is negative since it favours the minority spin.", "The magnetic order is undecided, since the lowest states are too close to rank with confidence. One of them has opposed spins and no net moment, and the values are for another. Spins are parallel out to 2.24 Å, and opposed in 2/3 of the Fe–Fe pairs at 4.21 Å.", "This is the lowest state found from 13 collinear starts. The list's distances and energies, per Fe, are from rougher runs with fewer k-points, on the structure relaxed from parallel spins. With the two compared states relaxed and with the full k-points, this state lies 18.3 meV per Fe below parallel spins. The order that is lowest in the list ends 1.0 meV per Fe above this one. The list leaves out further states, from +77 up.", "By our own fit to the orders' energies, the couplings compete. So a non-collinear order, which this search leaves out, may be lower.", "In its magnetic order, a distortion strains the crystal by up to 2.1% and shifts atoms by up to 0.10 Å, which is averaged out in the structure that is given."]}}